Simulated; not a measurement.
{"formula": "Mn2WAl", "space_group": "P4/mmm", "property": "relaxed structure and formation energy", "method": {"name": "r²SCAN", "program": "dft", "known_error": "On magnetic metals in our tests, it missed measured formation enthalpies by 0.08 eV per atom and volumes by 2% on average. Its competing phases and elements may have used any of our builds. Put on one zero, their energies agreed within 0.13 meV per atom in nine of ten, but about one magnetic run in fifty ended in another state."}, "notes": ["A learned potential took the relaxation's first steps, and DFT finished it. No distortion of lower symmetry was looked for, except any that an order of spins or orbitals brings, so the crystal may be unstable against one.", "The values with spin–orbit coupling rest on a further run, with no atom moved and the spins started along c. All the others leave it out.", "The hull is built from a list of measured and predicted phases of these elements, in the same method. Most of those were relaxed by a learned potential and then loosely by DFT, which in a few left the potential's cell as it was.", "In our tests the cohesive energies of 22 transition metals missed by 0.4 eV per atom on average, and a compound carries its elements' errors in proportion.", "The states at the Fermi level are averaged over about 0.1 eV.", "r²SCAN can give a metal moments that are too large, or that the real one lacks, and can choose the wrong order."], "structure": {"cell": {"a": 4.201, "c": 3.079}, "sites": [["Mn", "2e", 0, 0.5, 0.5], ["W", "1a", 0, 0, 0], ["Al", "1c", 0.5, 0.5, 0]], "relaxed_in": "r²SCAN", "before_relaxation": {"source": "a calculated one from the Open Quantum Materials Database", "space_group": "P4/mmm", "cell": {"a": 4.136, "c": 2.986}, "sites": [["Mn", "2e", 0, 0.5, 0.5], ["W", "1a", 0, 0, 0], ["Al", "1c", 0.5, 0.5, 0]]}}, "values": {"formation_energy_eV_per_atom": -0.061, "energy_above_hull_meV_per_atom": 113, "cohesive_energy_eV_per_atom": 4.57, "band_gap_eV": 0.0, "states_at_fermi_level_per_eV_per_atom": 0.46, "unenhanced_sommerfeld_coefficient_mJ_per_K2_per_mol_of_atoms": 1.1, "density_g_per_cm3": 9.8, "volume_Å3_per_atom": 13.58, "magnetic_order": "antiferromagnetic", "kind_of_order_is_decided_in_this_method": true, "net_moment_μB_per_formula_unit": 0.0, "formation_energy_with_spin_orbit_eV_per_atom": -0.056, "band_gap_with_spin_orbit_eV": 0.0, "states_at_fermi_level_with_spin_orbit_per_eV_per_atom": 0.46, "dimensions_of_bonding": 3, "is_polar": false, "nearest_neighbours_Å": {"Mn–Al": 2.6, "Mn–W": 2.6}, "neighbours": {"Mn": "4 W at 2.60 Å, 4 Al at 2.60 Å and 6 Mn (4 at 2.97 and 2 at 3.08 Å)", "W": "8 Mn at 2.60 Å, 4 Al at 2.97 Å and 2 W at 3.08 Å", "Al": "8 Mn at 2.60 Å and 4 W at 2.97 Å"}, "shortest_distances_of_other_pairs_Å": {"Al–Al": 3.08}, "lowest_mixture_of_other_formulas": [{"formula": "Mn3Al", "space_group": "I4/mmm", "share_of_atoms": 0.5, "formation_energy_eV_per_atom": -0.186, "structure_is_from": "our own calculations"}, {"formula": "MnAl", "space_group": "P4/mmm", "share_of_atoms": 0.25, "formation_energy_eV_per_atom": -0.324, "structure_is_from": "the Materials Project"}, {"formula": "W", "share_of_atoms": 0.25}], "energy_above_that_mixture_meV_per_atom": 113}, "notes_on_the_results": {"notes": ["The formation energy is relative to antiferromagnetic δ-Mn (lower in r²SCAN than its usual form), bcc W and fcc Al.", "Another structure of this formula, one from the Materials Project in space group Fm-3m, lies 19 meV per atom below the crystal. That structure has a formation energy of −0.080 eV per atom and 14.4 Å³ per atom, and is listed with 4 atoms in its primitive cell. On its own mesh of k-points, that structure's gap is zero in r²SCAN."]}, "run_times": {"relaxation_and_ground_state": ["The learned potential PET-OMat, first guess at the structure, which DFT may not use (4 atoms): 6 s on 4 vCPUs (AMD EPYC).", "r²SCAN single point, 25 runs: from 6 s (4 atoms, 160 k-points, spin-polarised) to 29 s (8 atoms, 448 k-points, spin-polarised, light settings) on 4 vCPUs (Intel Xeon), summing to 6.6 min.", "r²SCAN single point (8 atoms, 8×8×8 k-mesh, spin-polarised, light settings): 14 s on 16 vCPUs (Intel Xeon).", "r²SCAN relaxation, 2 runs (4 atoms, spin-polarised): 15 s (784 k-points, 4 steps) and 21 s (686 k-points, 6 steps) on 4 vCPUs (Intel Xeon).", "r²SCAN relaxation, 5 runs (spin-polarised): from 15 s (8 atoms, 360 k-points, 5 steps) to 27 s (4 atoms, 4,312 k-points, 5 steps) on 16 vCPUs (Intel Xeon), summing to 1.8 min.", "r²SCAN single point, 3 runs (4 atoms, spin-polarised, light settings): from 20 s (784 k-points) to 22 s (800 k-points) on 4 vCPUs (Intel Xeon), summing to 63 s.", "r²SCAN single point with band energies (8 atoms, 810 k-points, bands at 193 k-points, spin-polarised): 12 s on 16 vCPUs (Intel Xeon).", "r²SCAN single point with density of states (8 atoms, 245 k-points, 1,960-point k-mesh for the density of states, spin-polarised): 13 s on 16 vCPUs (Intel Xeon).", "r²SCAN+SOC single point with density of states (8 atoms, 245 k-points, 1,960-point k-mesh for the density of states): 32 s on 16 vCPUs (Intel Xeon).", "Together these used 81 vCPU-minutes."]}}